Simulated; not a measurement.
{"formula": "YScSi2O7", "space_group": "C2", "property": "elastic stiffness", "method": {"name": "r²SCAN, from the stresses under strains of about 1% with the atoms relaxed, at 0 K", "program": "dft", "known_error": "In our tests of r²SCAN on semiconductors and insulators without moments, the bulk modulus was typically 6% from the measured one (167 crystals), and the shear modulus 4%, mostly too high (57)."}, "notes": ["The constants are the independent ones, in Voigt's notation, with x along a and y in the plane of a and b.", "The first three moduli are a polycrystal's, as Hill's means of Reuss's and Voigt's bounds, and they give the sound speeds and the Debye temperature. The hydrostatic bulk modulus is a single crystal's, in the limit of zero pressure. The minimum conductivity is Cahill's estimate of what vibrations alone would carry in the same solid fully disordered, at high temperature, and isn't the crystal's.", "An elastically stable crystal can still have unstable vibrations.", "The remaining notes are on the crystal's structure and ground state.", "The gap in r²SCAN is typically 20 to 30% too narrow, by our tests."], "values": {"bulk_modulus_GPa": 155, "shear_modulus_GPa": 68.0, "young_modulus_GPa": 178, "poisson_ratio": 0.31, "elastically_stable": true, "elastic_constants_GPa": {"C11": 321, "C12": 96.5, "C13": 118, "C22": 209, "C23": 123, "C33": 229, "C44": 77.4, "C55": 91.6, "C66": 60.5, "C15": -11.9, "C25": 43.0, "C35": 17.9, "C46": 25.5}, "density_g_per_cm3": 3.75, "hydrostatic_bulk_modulus_GPa": 150, "bulk_modulus_bounds_GPa": [150, 159], "shear_modulus_bounds_GPa": [62.0, 74.0], "universal_anisotropy_index": 1.0, "bulk_over_shear_modulus": 2.28, "young_moduli_along_x_y_z_GPa": [242, 124, 143], "linear_compressibilities_along_x_y_z_per_TPa": [1.29, 3.35, 2.04], "longitudinal_sound_speed_km_per_s": 8.08, "transverse_sound_speed_km_per_s": 4.26, "mean_sound_speed_km_per_s": 4.76, "debye_temperature_K": 616, "minimum_lattice_thermal_conductivity_W_per_m_K": 1.7}, "structure": {"cell": {"a": 6.716, "b": 8.68, "c": 4.683, "beta": 101.65}, "sites": [["Y", "2a", 0, 0, 0], ["Sc", "2a", 0, 0.3885, 0], ["Si", "4c", 0.2197, 0.7048, 0.4138], ["O", "2b", 0, 0.7426, 0.5], ["O", "4c", 0.1169, 0.2, 0.2804], ["O", "4c", 0.2144, 0.546, 0.2268], ["O", "4c", 0.2437, 0.3515, 0.7873]], "relaxed_in": "r²SCAN", "starting_structure": "a calculated one from the Materials Project"}, "ground_state": {"method": "r²SCAN", "program": "dft", "energy_above_hull_meV_per_atom": 0, "magnetic_order": "none"}, "run_times": {"this_property": ["r²SCAN relaxation in a fixed cell for the elastic constants, 9 runs (11 atoms, 144 k-points): from 7 s (1 step) to 20 s (5 steps) on 16 vCPUs (AMD EPYC), summing to 2.3 min."]}}